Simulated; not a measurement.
{"formula": "Cu2BeSiS4", "space_group": "I-42m", "property": "point defect", "of": {"defect": "Cu vacancy"}, "method": {"name": "DD-RSH-CAM supercell at one k-point, with the atoms held where r²SCAN left them after a search in PBEsol, and corrected for its size", "program": "VASP 6.6.1, with our DFT code for the band gap and the permittivities, and pydefect 0.10.1 for the correction"}, "notes": ["Charges from +1 to −1 were calculated, in a supercell of 48 atoms whose images lie 9.5 Å apart. There, at one mean-value k-point, away from Γ, VASP relaxed six defect structures with PBEsol, and then, with r²SCAN, the best at each charge that the defect held. A relaxation stops, often at its first step in the second functional, once it is predicted to gain under 4 meV more in the first or 8 meV in the second, and that gain is counted. One that runs out of steps may have up to 50 meV left. The size correction (after Kumagai and Oba) uses a static permittivity of 8.3 to 8.8 by axis.", "A shallow level's depth isn't the hybrid's own, since the model takes its mass and permittivity from the study in r²SCAN.", "The remaining notes are on the crystal's structure and ground state.", "r²SCAN puts Cu's and Ag's filled d levels too high, so such a compound's gap is typically 0.6 to 1.1 eV too narrow, and can close."], "caution": "Some of these results are doubtful; see the notes after them.", "structure": {"cell": {"a": 5.005, "c": 10.596}, "sites": [["Cu", "4d", 0, 0.5, 0.25], ["Be", "2a", 0, 0, 0], ["Si", "2b", 0, 0, 0.5], ["S", "8i", 0.2493, 0.2493, 0.1158]], "relaxed_in": "r²SCAN", "starting_structure": "a calculated one, made by putting other elements into a structure from the Materials Project or the Crystallography Open Database and relaxing it with the learned potential PET-OMat"}, "values": {"host_band_gap_eV": 3.29, "stable_charges": [0, -1], "transition_levels": [{"charges": "0/-1", "above_valence_band_eV": 0.15, "below_conduction_band_eV": 3.14, "kind": "shallow acceptor"}]}, "ground_state": {"method": "r²SCAN", "program": "our DFT code", "energy_above_hull_meV_per_atom": 35, "magnetic_order": "none"}, "notes_on_the_results": {"notes": ["VASP then ran DD-RSH-CAM on two of the defect's structures and on the perfect cell, with the atoms held. Those are the states that were stable in r²SCAN or might become so, and the hybrid hasn't tested any other charge. The valence-band top is the perfect cell's highest level, moved by r²SCAN's step from its k-point to the true top, and the gap of 3.3 eV is DD-RSH-CAM's by our DFT code. DD-RSH-CAM's share of exact exchange falls from 100% at short range to 15% at long range, which is the inverse of the crystal's electronic permittivity, and is half way between at 0.4 Å. In our tests DD-RSH-CAM gives Cu₂O its measured gap, but makes those of CuCl, CuBr and CuI 0.5 to 0.8 eV too wide.", "As the Fermi level rises through the gap, the defect's charge goes from 0 to −1. (0/−1) is shallow: no deeper state of its hole was found, and a hydrogen-like model with a calculated band mass of 0.83 free-electron masses binds it by roughly 0.15 eV. No positive state was found to be stable in the gap.", "Counting from the valence-band top, the study from r²SCAN's energies, in HSE06's gap of 2.7 eV, has (0/−1) shallow, about 0.15 eV from the valence-band top by a hydrogen-like model.", "At a charge of −1, its 4 nearest S (at first 2.27 Å away) move about 0.05 Å inwards.", "In DD-RSH-CAM some of the charge is in a band at a charge of 0, so that state is left out.", "These further numbers aren't settled. A state at a charge of 0 isn't counted, since some of the charge is in a band. If it is counted, then by DD-RSH-CAM's own states, at 0 and −1, (0/−1) lies 0.26 eV above the valence-band top. The energy of so spread a hole depends on the cell. At its one k-point, the perfect crystal's highest filled level lies 0.27 eV below the valence-band top, and the hole gains up to 0.30 eV by exchange with itself.", "The remaining notes are on the crystal's structure and ground state.", "The crystal lies 35 meV per atom above another structure of this formula, one from our own calculations in space group I-4."], "on_the_method": {"known_error": "This sort of defect wasn't checked systematically, but donors' levels deeper than 0.1 eV were 0.4 eV from measured ones on average, and anion vacancies' 0.2 eV."}}, "run_times": {"this_property": ["Our DFT code, r²SCAN DFPT permittivity and Born charges with their ground state (8 atoms, 128 k-points, further k-points of its own for the field's response): 28 s on 4 vCPUs (AMD EPYC).", "Our DFT code, RPA@r²SCAN dielectric matrix at one q-point with its ground state (8 atoms, 9 k-points, 1,191 empty bands, 150 eV screening cutoff): 43 s on 16 vCPUs (Intel Xeon).", "Our DFT code, DD-RSH-CAM single point (8 atoms, 75 k-points): 33 s on 16 vCPUs (Intel Xeon).", "Our DFT code, DD-RSH-CAM's screened stand-in single point with band energies (8 atoms, 75 k-points, bands at 4 k-points): 59 s on 16 vCPUs (Intel Xeon).", "Our DFT code, r²SCAN single point (8 atoms, 75 k-points): 7 s on 4 vCPUs (AMD EPYC).", "Our DFT code, HSE06 single point with band energies (8 atoms, 75 k-points, bands at 4 k-points): 46 s on 16 vCPUs (AMD EPYC).", "Our DFT code, r²SCAN single point with band energies (8 atoms, 147 k-points, bands at 4 k-points): 11 s on 4 vCPUs (AMD EPYC).", "Our DFT code, r²SCAN DFPT Γ-point phonons, permittivity and Born charges with their ground state (8 atoms, 128 k-points, further k-points of its own for the field's response): 20 s on 16 vCPUs (AMD EPYC).", "pydefect, finite-size charge corrections, 6 runs: 2 to 3 s each on 4 vCPUs, summing to 14 s.", "Its runs, timed or not, include those on the perfect crystal, and the semilocal search for the defect's structures."]}}